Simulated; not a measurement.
{"formula": "ScMnNiP2", "space_group": "I-4m2", "property": "Bader charges", "method": {"name": "r²SCAN, with Bader's analysis of the density", "program": "our DFT code", "known_error": "In our tests on over 100 crystals, our DFT code's and VASP's mean charges of an element differed by 0.01 e in the median, and by about 0.3 e at most, in perchlorates, where our DFT code's match a calculation with all the electrons."}, "notes": ["A Bader charge is not an oxidation state: in a salt it's usually smaller, and in an alloy it also counts how the atoms share the space.", "Our own script averages the atoms' charges, and gives any maximum of the density on a bond between two like atoms of a non-metal or metalloid to those atoms.", "Electrons between the atoms, as in an electride, count as an atom's unless the density has a maximum there.", "The remaining notes are on the crystal's structure and ground state.", "r²SCAN can give a metal moments that are too large, or that the real one lacks, and can choose the wrong order."], "caution": "The crystal's structure or ground state is in some doubt; see the notes after the results.", "values": {"mean_charges_e": {"Sc": 1.61, "Mn": 0.55, "Ni": -0.11, "P": -1.02}, "mean_basin_volumes_Å3": {"Sc": 10.8, "Mn": 10.8, "Ni": 11.8, "P": 17.2}}, "structure": {"cell": {"a": 3.74, "c": 9.685}, "sites": [["Sc", "2a", 0, 0, 0], ["Mn", "2c", 0, 0.5, 0.25], ["Ni", "2d", 0, 0.5, 0.75], ["P", "4e", 0, 0, 0.3844]], "relaxed_in": "r²SCAN", "starting_structure": "a calculated one from the Alexandria database"}, "ground_state": {"method": "r²SCAN", "program": "our DFT code", "energy_above_hull_meV_per_atom": 170, "magnetic_order": "antiferromagnetic"}, "notes_on_the_results": {"notes": ["The remaining notes are on the crystal's structure and ground state.", "Against the structure on which the magnetic orders were first compared, the lowest one's relaxation strains the crystal by up to 1.6%."]}, "run_times": {"this_property": ["Our DFT code, r²SCAN single point with Bader charges (10 atoms, 845 k-points, spin-polarised): 43 s on 16 vCPUs (AMD EPYC)."]}}